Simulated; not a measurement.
{"formula": "Ca2Ag4InAl3", "space_group": "P-4m2", "property": "Bader charges", "method": {"name": "r²SCAN, with Bader's analysis of the density", "program": "our DFT code", "known_error": "In our tests on over 100 crystals, our DFT code's and VASP's mean charges of an element differed by 0.01 e in the median, and by about 0.3 e at most, in perchlorates, where our DFT code's match a calculation with all the electrons."}, "notes": ["Sites are numbered by element in the order of the structure's list, and are given only where an element's atoms differ by 0.05 e or more.", "A Bader charge is not an oxidation state: in a salt it's usually smaller, and in an alloy it also counts how the atoms share the space.", "Our own script averages the atoms' charges, and gives any maximum of the density on a bond between two like atoms of a non-metal or metalloid to those atoms.", "Electrons between the atoms, as in an electride, count as an atom's unless the density has a maximum there."], "values": {"mean_charges_e": {"Ca": 1.43, "Ag": -1.39, "In": -0.04, "Al": 0.92}, "charges_of_unlike_sites_e": {"Ag1": -1.34, "Ag2": -1.35, "Ag3": -1.44, "Al1": 0.63, "Al2": 1.06}, "mean_basin_volumes_Å3": {"Ca": 15.2, "Ag": 28.8, "In": 24.4, "Al": 15.1}}, "structure": {"cell": {"a": 4.416, "c": 11.034}, "sites": [["Ca", "2g", 0, 0.5, 0.2436], ["Ag", "1a", 0, 0, 0], ["Ag", "1b", 0.5, 0.5, 0], ["Ag", "2g", 0, 0.5, 0.6483], ["In", "1c", 0.5, 0.5, 0.5], ["Al", "1d", 0, 0, 0.5], ["Al", "2g", 0, 0.5, 0.8773]], "relaxed_in": "r²SCAN", "starting_structure": "a calculated one from the Alexandria database"}, "ground_state": {"method": "r²SCAN", "program": "our DFT code", "energy_above_hull_meV_per_atom": 82, "magnetic_order": "none"}, "run_times": {"this_property": ["Our DFT code, r²SCAN single point with Bader charges (10 atoms, 384 k-points): 30 s on 4 vCPUs (AMD EPYC)."]}}